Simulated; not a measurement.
{"formula": "Rb3CaSn2Cl9", "space_group": "P-3m1", "property": "refractive index and optical absorption", "method": {"name": "r²SCAN+rVV10 by independent particles, moved to HSE06's gap, without excitons, local fields, phonons or spin–orbit coupling", "program": "dft", "known_error": "In our tests on 54 crystals with direct gaps over 1.2 eV, it missed the refractive index measured below the gap by 3% on average, while Abbe numbers were about a quarter too high, and absorption near the edge was often only half the measured."}, "notes": ["The onsets share the error of HSE06's gap. In our tests on 31 oxides and halides of Zn, Cd, Ga, In, Ge, Sn or Sb, HSE06's gap was nearly always narrower than the measured one, by 0.55 eV on average.", "The remaining notes are on the crystal's structure and ground state.", "The gap of a halide in r²SCAN+rVV10 is typically 25 to 35% too narrow, by our tests.", "With spin–orbit coupling a gap in r²SCAN+rVV10 is usually too narrow, so it needn't be nearer the real one than the gap without."], "caution": "Some of these results are doubtful; see the notes after them.", "structure": {"cell": {"a": 7.71, "c": 9.476}, "sites": [["Rb", "1a", 0, 0, 0], ["Rb", "2d", "1/3", "2/3", 0.3462], ["Ca", "1b", 0, 0, 0.5], ["Sn", "2d", "1/3", "2/3", 0.8316], ["Cl", "3e", 0.5, 0, 0], ["Cl", "6i", 0.1637, 0.8363, 0.6616]], "relaxed_in": "r²SCAN+rVV10", "starting_structure": "a calculated one from the Alexandria database"}, "values": {"refractive_index_at_long_wavelengths": 1.87, "electronic_permittivity": 3.48, "refractive_index_at_589_nm": 1.96, "birefringence_at_long_wavelengths": 0.0, "birefringence_at_589_nm": 0.003, "abbe_number": 10, "onset_of_direct_absorption_at_1_per_μm_eV": 3.16, "onset_above_band_gap_eV": 0.08, "onset_of_direct_absorption_at_10_per_μm_eV": 3.44, "direct_absorption_at_589_nm_per_μm": 0, "efficiency_of_an_ideal_solar_cell_0.5_μm_thick_by_direct_absorption_percent": 3.1}, "ground_state": {"method": "r²SCAN+rVV10", "program": "dft", "energy_above_hull_meV_per_atom": 69, "magnetic_order": "none"}, "notes_on_the_results": {"notes": ["Every transition is moved up by 0.44 eV, which makes the least direct gap 3.08 eV, as in HSE06. That is also its band gap.", "The transition across r²SCAN+rVV10's least direct gap, at Γ, is allowed: its Kane energy 2|p|²/m is 1.87 eV, as a mean over polarisations (0.00 across c and 5.6 along c).", "Some polarisation reaches 1 per μm at 3.09 eV, and at 3.27 eV all of them do, a spread of 0.18 eV. By axis, it is first reached at 3.27 eV across c and 3.09 eV along c.", "Up to 10 eV, the mean ε₂, smoothed by 0.1 eV, has peaks of 3.7 at 4.2 eV, 2.2 at 5.2 eV, 4.0 at 7.1 eV and 3.8 at 9.4 eV.", "Sunlight (AM1.5G) offers 1.5 mA/cm² above the band gap of 3.08 eV, of which a film 500 nm thick on a mirror, with no reflection at its front, absorbs 1.2. With only the radiative loss of a perfect absorber with that gap, a film's efficiency would be 3.1%.", "Spin–orbit coupling, which is left out, narrows the least direct gap by 0.19 eV, and may move the onsets by as much."]}, "run_times": {"this_property": ["HSE06 single point with band energies (15 atoms, 18 k-points, bands at 1 k-point): 33 s on 16 vCPUs (Intel Xeon).", "r²SCAN+rVV10 single point with independent-particle optics (15 atoms, 36 k-points, 154 bands, k·p interpolation between the k-points): 80 s on 4 vCPUs (Intel Xeon).", "r²SCAN+rVV10 single point with independent-particle optics (15 atoms, 36 k-points, 1 k-point for the optics, 40 empty bands): 48 s on 4 vCPUs (Intel Xeon).", "Together these used 17 vCPU-minutes."]}}